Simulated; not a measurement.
{"fragment": "HCOOH", "formula": "CH2O2", "covered_by": "O*, 12 in the cell, or 8.9 a nm²", "face": "Ru(10-15)", "about": "Part of a network of reactions for the thermal atomic layer deposition of Ru on itself. The slab was cut from the crystal at rev-vdW-DF2's lattice (a = 2.711, c = 4.276 Å), and is 7.2 Å thick, with its lowest 50% of atoms held. It has narrow (0001) terraces, between steps of both close-packed sorts. In rev-vdW-DF2's tests of this slab with Cl, CO and an adatom, a finer k-mesh than the energies' moved an energy of adsorption by up to 0.01 eV (0.6%), a wider cell (where the site was the same) by 0.01 eV (0.6%), and more held layers by 0.13 eV (7.0%), where the percentages are of those energies' mean size.", "method": "Plane-wave PAW DFT in our DFT code. rev-vdW-DF2 made the structures and vibrations, from starts that learned potentials proposed, and r²SCAN+rVV10, optB88-vdW and RPBE are single points on those structures. optB88-vdW is close kin to rev-vdW-DF2, so their agreement shows little. RPBE has no dispersion, so it binds large fragments too weakly, to the slab and to each other. A star marks what is adsorbed. Energies are electronic, with no zero-point energy unless they say so. PET-MAD ran with D3 dispersion. The slab is Ru80, with its lowest 40 atoms held, in a cell of 1.35 nm² by 25 Å, with a dipole correction. Its k-mesh is 2×2 shifted for structures and 3×3 for energies, which are extrapolated from a Gaussian smearing of 0.2 eV. Each energy had a search for lower electronic states. rev-vdW-DF2's also tested for a magnet, and the other methods have spin only where it found one. In a bond or a structure the slab's atoms are marked (s) and the layer's (l), and z is from the slab's highest atom under the layer alone. Atoms count as bonded within 1.22 times the sum of their covalent radii plus 0.1 Å, and hollows of different stacking aren't told apart. Wavenumbers are with the slab held still, so by the reduced mass the stretch of a bond to one of its atoms is too low, by up to about half where that atom is much the lighter. The layer is held still too, so the stretch of a heavy atom's bond to one of its light atoms can be several times too low. The layer's copies are spectators, and whatever the equation names is added to them. Every structure has that same count, which stay whole on the slab but are arranged anew, and its energy is taken against the layer alone, as its own search arranged it, which needn't be the lowest way. What is added can squeeze the spectators into the rest of a small cell, which can cost more than on a wide face at this coverage. Only a metal atom that is added, bare or in a complex, may bond to spectators, and not if one of its ligands is their like. Any other bond to one counts as another species, and so as another step. Whether such a layer would form, or last at a process's temperature, isn't tested here.", "the_layer_alone_in_rev-vdW-DF2": {"copies_by_their_bonds": {"O to 3 Ru": 8, "O to 2 Ru": 4}}, "known_errors": ["Against 9 binding energies of H, O and small molecules on Ru, Rh and Ir, derived from measurements, the mean absolute error was 0.33 eV (29% of the mean size) in rev-vdW-DF2, 0.49 (43%) in r²SCAN+rVV10, 0.33 (29%) in optB88-vdW and 0.29 (25%) in RPBE. In rev-vdW-DF2, all of them were too strong. RPBE's error is mostly that of NH₃ and two alkanes, which it binds too weakly or not at all. In rev-vdW-DF2, 7 differences between them of over 0.2 eV (0.61 on average) were 25% off, and 100% had the right sign. So rev-vdW-DF2 missed our pass mark (0.2 eV and 25%, with differences under 50% off and 85% right in sign). Trends between faces are barely tested. No measured case had a halogen, a precursor or a large ligand, or was on Mo or a compound.", "That check is of clean faces. Among spectators only two values were checked, water's binding among O on Ru and CO's barrier to burning among O on Rh (with 0.44 of a layer, against the measured 0.5), and the mean absolute error was 0.18 eV (20% of the mean size) in rev-vdW-DF2, 0.33 (37%) in r²SCAN+rVV10, 0.18 (21%) in optB88-vdW and 0.27 (30%) in RPBE. These are too few for a pass.", "A lower arrangement may exist. A fragment that is no step's reactant has seldom had such a start.", "Of 161 random states and tops on covered faces, a search twice as long from another seed found one lower by over 0.1 eV for 29 (18%), by 1.12 eV at most, and only a higher one for 25. It found one for 1 of the 2 that had none.", "In 14 random cases with no spin in the narrower cells, VASP's r²SCAN+rVV10 gave the saddles' heights over their two ends within 0.008 eV of this program's on average (1.0% of their mean size), and 0.04 eV at worst."], "search": "The learned potential PET-MAD relaxed 64 starts, and then 32 changes to the lowest. Some were set aside, as it bonded to a spectator (3 starts); it broke up (2 starts). Another learned potential relaxed the lowest again. DFT relaxed 5 of the proposed structures.", "reaction": "HCOOH(g) → HCOOH*", "its_energy_eV": {"covered": {"rev-vdW-DF2": -0.97, "r²SCAN+rVV10": -1.18, "optB88-vdW": -1.04, "RPBE": -0.25, "range": "0.93 eV, 108% of their mean size (0.21 eV without RPBE)", "signs": "agree"}, "clean": {"rev-vdW-DF2": -1.31, "r²SCAN+rVV10": -1.6, "optB88-vdW": -1.29, "RPBE": -0.52}}, "rise_from_the_clean_face_eV": {"rev-vdW-DF2": 0.34, "r²SCAN+rVV10": 0.41, "optB88-vdW": 0.25, "RPBE": 0.27, "range": "0.16 eV, 50% of their mean size (0.16 eV without RPBE)", "signs": "agree"}, "in_rev-vdW-DF2": {"bonded": "O to 1 Ru", "bonded_on_the_clean_face": "O to 1 Ru (×2); C to 1 Ru", "bonds_to_the_slab_Å": {"O1–Ru(s)": [2.19]}, "own_bonds_Å": {"O1–C2": 1.24, "C2–H3": 1.1, "C2–O4": 1.3, "O4–H5": 1.02}, "bader_charge_e": 0.08, "bader_charges_e": {"O1": -1.12, "C2": 1.59, "H3": 0.11, "O4": -1.12, "H5": 0.62}, "work_function_eV": {"the_layer_alone": 6.38, "with_it": 5.89}, "wavenumbers_cm-1": "35 99 116 190 241 280 674 922 1015 1227 1347 1398 1607 2763 3008", "to_the_nearest_spectators_Å": ["H5–O(l) 1.55", "O1–O(l) 2.64", "O1–O(l) 2.89"], "structure_Å": "O1 0.00 0.00 1.89; C2 -0.65 -0.68 2.70; H3 -0.64 -0.40 3.76; O4 -1.38 -1.73 2.44; H5 -1.47 -1.86 1.43; Ru(s) 0.87 -0.19 -0.11; O(l) -1.80 -1.86 -0.09; O(l) 1.94 1.32 0.67; O(l) 2.21 -1.44 0.71"}, "doubts": ["Some of these results are doubtful; see the notes after them."], "notes_on_the_results": {"doubts": ["In rev-vdW-DF2 1 of 5 starts of HCOOH* on the clean face didn't stay as they were. The lowest of those became COOH* + H*, 0.36 eV below the given state, which may be short-lived."]}, "run_times": ["a search for a fragment's layers with the learned potential PET-MAD (112 atoms): 3,385 s on 16 vCPUs (AMD EPYC).", "anneals by molecular dynamics, and relaxations with a learned potential, and not DFT (92 atoms): 122 s on one shared H100.", "relaxations with a learned potential, and not DFT, 2 runs (92 to 97 atoms): 2 to 3 s each on one shared H100.", "rev-vdW-DF2 relaxation of a slab in our DFT code, 9 runs (92 to 97 atoms): 61 to 441 s each on 16 vCPUs (AMD EPYC, Intel Xeon).", "rev-vdW-DF2 single point on a slab in our DFT code, with a search for lower electronic states, 4 runs (92 to 97 atoms): 26 to 1,300 s each on 16 vCPUs (AMD EPYC, Intel Xeon).", "a search for a fragment's poses with the learned potential PET-MAD (85 atoms): 499 s on 16 vCPUs (AMD EPYC).", "a search for a fragment's poses among spectators with the learned potential PET-MAD (97 atoms): 506 s on 16 vCPUs (AMD EPYC).", "r²SCAN+rVV10 single point on a slab in our DFT code, with a search for lower electronic states, 2 runs (92 to 97 atoms): 371 to 392 s each on 16 vCPUs (AMD EPYC, Intel Xeon).", "optB88-vdW single point on a slab in our DFT code, with a search for lower electronic states, 2 runs (92 to 97 atoms): 130 to 192 s each on 16 vCPUs (AMD EPYC, Intel Xeon).", "RPBE single point on a slab in our DFT code, with a search for lower electronic states, 2 runs (92 to 97 atoms): 89 to 131 s each on 16 vCPUs (Intel Xeon).", "rev-vdW-DF2 force constants of an adsorbate by finite differences in our DFT code (97 atoms): 1,454 s on 16 vCPUs (Intel Xeon)."]}